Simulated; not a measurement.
{"formula": "NbRuSb", "space_group": "F-43m", "property": "Seebeck coefficient against doping and temperature", "of": {"carriers": "holes"}, "method": {"name": "Boltzmann equation at a constant relaxation time, on HSE06's bands with spin–orbit coupling, as our own script fitted them to its levels and r²SCAN's", "program": "The DFT code and BoltzTraP2 26.3.1", "known_error": "In our tests on 16 doped crystals with gaps under 1 eV in r²SCAN, it missed 66 measured coefficients by 20 μV/K in the median, and nine in ten by under 70."}, "notes": ["BoltzTraP2 interpolated the bands from 164 k-points that symmetry leaves distinct, and misses further points near the edges by about 1 meV.", "In an intermetallic compound of a transition metal, HSE06 can make the gap far too wide.", "Each mass is that of one parabolic band with as many holes and the same conductivity or Seebeck coefficient. Those are of the holes alone, and count the undoped crystal's own among them.", "While one sign of carrier conducts, the coefficient depends on how the relaxation time changes with energy, and not on its length. The second set of values has scattering in proportion to the density of states, which in doped crystals missed measurements by more, nearly always falling short, and sometimes had the wrong sign.", "Doping only moves the Fermi level in the static crystal's bands, which is crude at 10²¹ per cm³. Phonon drag and polarons are left out, and whether the crystal can be so doped or so heated isn't calculated."], "caution": "Some of these results are doubtful; see the notes after them.", "values": {"net_doping_per_cm3": [1e+18, 1e+19, 1e+20, 1e+21], "seebeck_coefficient_microvolt_per_K": {"300 K": [610, 413, 224, 75], "600 K": [706, 508, 312, 136], "900 K": [537, 562, 368, 183]}, "seebeck_coefficient_with_scattering_by_density_of_states_microvolt_per_K": {"300 K": [535, 339, 166, 46], "600 K": [642, 446, 254, 91], "900 K": [-48, 483, 305, 126]}, "conductivity_over_relaxation_time_1e18_per_ohm_m_s": {"300 K": [0.041, 0.41, 4.1, 40], "600 K": [0.04, 0.4, 4.0, 39], "900 K": [0.05, 0.39, 3.9, 38]}, "undoped_seebeck_coefficient_microvolt_per_K": {"600 K": -270, "900 K": -164}, "undoped_seebeck_coefficient_with_scattering_by_density_of_states_microvolt_per_K": {"600 K": -775, "900 K": -525}, "undoped_conductivity_over_relaxation_time_1e18_per_ohm_m_s": {"600 K": 0.00075, "900 K": 0.036}, "undoped_carriers_of_each_sign_per_cm3": {"600 K": 6200000000000000.0, "900 K": 3.2e+17}, "fermi_level_below_the_valence_band_top_eV": {"300 K": [-0.11, -0.05, 0.02, 0.15], "600 K": [-0.28, -0.16, -0.04, 0.13], "900 K": [-0.47, -0.3, -0.12, 0.1]}, "conductivity_mass_in_electron_masses": {"300 K": [0.69, 0.69, 0.69, 0.7], "600 K": [0.7, 0.7, 0.7, 0.72], "900 K": [0.72, 0.72, 0.73, 0.75]}, "seebeck_mass_in_electron_masses": {"300 K": [2.5, 2.5, 2.5, 2.6], "600 K": [2.6, 2.6, 2.6, 2.7], "900 K": [2.7, 2.7, 2.7, 2.8]}, "highest_power_factor_over_relaxation_time_1e10_W_per_m_K2_s": {"300 K": 26, "600 K": 73, "900 K": 130}, "doping_at_that_power_factor_per_cm3": {"300 K": 4e+20, "600 K": 1e+21, "900 K": 1e+21}, "seebeck_coefficient_at_that_power_factor_microvolt_per_K": {"300 K": 130, "600 K": 136, "900 K": 183}, "gap_of_these_bands_eV": 1.0}, "structure": {"cell": {"a": 6.162}, "sites": [["Nb", "4a", 0, 0, 0], ["Ru", "4c", 0.25, 0.25, 0.25], ["Sb", "4b", 0.5, 0.5, 0.5]], "relaxed_in": "r²SCAN", "starting_structure": "a calculated one from the Materials Project"}, "ground_state": {"method": "r²SCAN", "program": "dft", "energy_above_hull_meV_per_atom": 0, "magnetic_order": "none"}, "notes_on_the_results": {"notes": ["The bands are r²SCAN's, corrected by a fit to HSE06's own levels at 58 k-points. Near the edges the fit misses a point that is left out of it by about 4 meV, on average.", "The bands have a gap of 1.00 eV, against a gap of 0.55 eV in r²SCAN with spin–orbit coupling.", "Within 0.3 eV of their top, the valence bands have maxima at L (4 valleys) and at L (4 valleys, 0.03 eV lower). Valleys with a barrier of under 15 meV between them count as one.", "The undoped crystal's own electrons and holes change the coefficient by 10 μV/K or more up to 10¹⁸ per cm³ at 900 K, and the second set's often at heavier doping and lower temperature too. Those values hang on the gap, and on giving electrons and holes the same relaxation time.", "The undoped values hang on the gap, and the coefficient above all on the assumption that electrons and holes have the same relaxation time. At 600 K they hold only for a perfect crystal, since a real one's defects can outnumber so few carriers. At 600 K the coefficient can be tens of μV/K off, since the sums count no state over 18 kT from the Fermi level. At 300 K the gap is too wide for the sums to give them.", "The highest power factor is sought among the dopings of 10¹⁷ to 10²¹ per cm³ that give the coefficient the carriers' own sign, and leave the Fermi level within 0.5 eV of the gap. At 600 and 900 K it is still rising at one of those limits.", "The remaining notes are on the crystal's structure and ground state.", "Without spin–orbit coupling, a narrow gap in r²SCAN of a compound of Sb, Te, Hg or Tl can be too wide as well as too narrow."]}, "run_times": {"this_property": ["r²SCAN+SOC single point with band energies, 5 runs (3 atoms, 7×7×7 k-mesh): from 9 s (bands at 35 k-points) to 26 s (bands at 106 k-points) on 4 vCPUs, summing to 72 s.", "Gaussian-process model of a hybrid's correction to the bands, 3 runs: 1 to 2 s each on 4 vCPUs (AMD EPYC), summing to 4 s.", "HSE06+SOC single point with band energies, 2 runs (3 atoms, 5×5×5 k-mesh, light settings): 49 s (bands at 20 k-points) and 51 s (bands at 28 k-points) on 16 vCPUs (AMD EPYC).", "BoltzTraP2, band interpolation and Boltzmann transport (3 atoms, 10 bands, 164 irreducible k-points): 7 s on 4 vCPUs (AMD EPYC).", "BoltzTraP2, band interpolation and search for valleys (3 atoms, 10 bands, 164 irreducible k-points): 3 s on 4 vCPUs (AMD EPYC).", "Together these used 32 vCPU-minutes."]}}